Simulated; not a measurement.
{"film": "TiSi2", "face": "C49-TiSi₂(021)", "precursor": "TiI4", "co_reactants": ["SiH4"], "about": "A calculated cycle of thermal atomic layer deposition (ALD), in growth on one face of the film itself, so it says nothing of nucleation on another material. Its values are calculated, and use a measurement only where they say so. The precursor and the process may never have been tried, and volatility wasn't calculated. * marks an adsorbed species, (g) a gas and (s) a solid. Formulas show which atoms are joined, and no multiple bonds.", "caveat": "In rev-vdW-DF2's tests of this slab with Cl, CO and an adatom, a finer k-mesh than the energies' moved an energy of adsorption by up to 0.010 eV (0.7%), a wider cell (where the site was the same) by 0.01 eV (0.8%), and more held layers by 0.04 eV (3.3%), where the percentages are of those energies' mean size. By rev-vdW-DF2's static energies this ending would take up more Si even at the film's Si-poor limit, so a lone fragment here binds to a face that would probably be partly covered. The solid TiSi2 of a cycle's reactions is the usual form, against which this one's static energy is -0.015 eV an atom in rev-vdW-DF2. The film is taken to be this form of the crystal, though it may grow in another, or be amorphous.", "series": ["Thermal ALD on C49-TiSi₂(021) with SiH4, in which the metal's precursor changes", "Thermal ALD on C49-TiSi₂(021) from TiI4, in which the co-reactant changes", "Thermal ALD from TiI4 and SiH4, in which the film or its face changes"], "conditions": "TiI4 at 10 Pa for 2 s, then SiH4 at 100 Pa for 10 s, each followed by 5 s in vacuum.", "method": {"slab": "The slab was cut from the crystal at rev-vdW-DF2's lattice (a = 3.537, b = 13.585, c = 3.572 Å), and is 8.6 Å thick, with its lowest 56% of atoms held and Si outermost. In rev-vdW-DF2 it had the lowest surface energy, by only 0.1%, of 34 endings of 9 low-index faces that aren't polar, each in its smallest cell, at chemical potentials midway between those of the film's equilibria with its two neighbouring solids.", "dft": "Plane-wave PAW DFT in our DFT code. Each adsorbed fragment and each step was calculated alone on a slab about 11 to 14 Å wide. Learned potentials proposed poses and paths, and rev-vdW-DF2 gave the structures and the adsorbates' harmonic vibrations. r²SCAN+rVV10, optB88-vdW and RPBE are single points on those. optB88-vdW is close kin to rev-vdW-DF2, so their agreement shows little. RPBE has no dispersion, and can leave a molecule unbound on those structures, which acts as a false barrier to its landing, so its kinetics means little for bulky precursors.", "network": "The steps were listed by rule: the loss of each ligand, the scissions of small fragments, chosen transfers of H and of ligands, and the ways to volatile products. A step outside that list may be faster. A metal complex or silane that any of our cycles doses is taken only in the pose in which it lands, even where a step makes it on the face. Some have a form that is lower by 0.2 to about 2 eV, so such a step can be far too slow.", "rates": "Harmonic transition-state theory, on the adsorbates' own modes less a saddle's lowest, with those under 50 cm⁻¹ raised to that, and ideal gases with their full entropy. There's no tunnelling, and equivalent paths count once. Diffusion and a molecule's landing in its adsorbed state are assumed to have no barrier. An atom joins or leaves a solid, with no barrier, as a bare adatom. On a flat face a lone one usually lies well above the solid, so the last ligand may leave more easily at a real step or island. A metal atom can also do so with one of the face's O, as at a kink, and in a further run with one halogen. Either can give etching, which may or may not be real. Where DFT's layers of a compound film's own elements, or of Al or Zn, gather into islands, atoms also pass straight between those and the solids, which can speed etching as well as growth, though a step's values are a lone adatom's. Other atoms first have to leave theirs.", "simulation": "Our own mean-field rate equations, with 15 sites a nm² and nothing fitted to measurements, ran from the clean face for up to 100 cycles. Residues can go on building up for thousands, so even a growth that isn't marked as still changing may later fall, or stop. By-products never return, one with a metal, Si or B but no C or H leaves no faster than its vapour pressure in that functional allows (where it isn't also a reactant, and the calculated solids and 100 Pa of O2 can make it up; RPBE's is often many powers of ten above the others', and can give false etching), and the face keeps its structure. In a cycle, residues stay on top and block the face, and a solid that their chemical potentials favour is only noted. The precursor was also run by itself, on the steps that all its cycles on this face share, and once more with its metal's carbides, nitrides, oxides and phosphides free to grow and one atomic layer of the film within reach. Any carbon of its own can also become graphite, with no barrier, in a third such run, and in no other. In those three its own O, and its N except on a nitride, are crowded as its other fragments are. No other solid has a surface of its own, so the model can miss the growth of an oxide that ends a real window. The cycles ended sooner only where they repeated exactly, or were very slow to integrate. Any others are marked as still changing if their deposit varied by over 5% plus 0.005 atoms a nm² in the last 30, unless they swing. A swing's mean can depend on the time steps. The metal and each calculated compound of the film's two elements can grow, with no barrier to nucleation or to mixing, though a bare metal atom reaches a compound only through its pure solid, and one atomic layer of the earlier film can react in each cycle, or in the whole of a reactant's run by itself. Many windows rest on that depth. Si or B that nothing takes up stays adsorbed, so its dose limits itself by assumption. Bare foreign adatoms that are under 1e-20 a site name no solid, unless the face also holds islands of them, or bare carbon chains. A gas whose solids weren't calculated is assumed to have another halide's vapour pressure: TiI3 takes TiBr3's. In rev-vdW-DF2 at 300 °C, 37 pairs of one metal's like chlorides, bromides and iodides, of which at least one was under 100 Pa, differed by a mean 0.8 powers of ten (6% of the free energy of vaporisation), and Mo's and Rh's fluorides by up to 4.", "crowding": "A fragment's binding weakens as in DFT's layers of it, or of one with the same two or more atoms other than H, and steeply beyond the densest, which a small cell can make too sharp for a large ligand. Any other, and NH3, is raised by the layer's spreading pressure times its van der Waals footprint, and if it's volatile by at most its binding. Any attraction in DFT's layers is left out, unless single atoms gather into islands. A gas with a calculated vapour pressure counts as volatile above 1e-4 Pa, a sharp switch that can itself start or stop the growth. Only this cycle's own layers lend their curves, so another cycle on this face may crowd the same fragment differently. A molecule that may lie on top of the layer takes almost no room, so one that evaporates slowly can pile up past a layer. A metal complex's saddle is raised as its reactants are, and any other by the mean of its two sides. There are no hydrogen bonds between unlike species, so NH3 and H2O are hindered too much. In 5678 of our rev-vdW-DF2 calculations of a fragment or a saddle in a layer of another, made after this rule was chosen, the mean rise was 0.52 eV, and 0.80 eV by this rule, whose mean error was 0.50 eV (77% of the rises' mean size). 40% of those layers were of O, CO, Cl or F, and 75% on pure metals. A full layer can jam, since a step's products need their whole size in it, which can give a false lack of growth. Growth can be very sensitive to those sizes: making one residue 7% smaller cut one cycle's a hundredfold, and giving fragments that differ only in H their own sizes, in place of one, moved some onsets by over 200 K, in several functionals alike. The model also assumes that H crowds only H, that bare metal atoms crowd only each other, that a co-reactant's own O, N, halogen, Si, B, Al or Zn species crowd only each other (but for O beside a halide or oxide precursor), and that all the rest crowd each other. In DFT's layers those groups do crowd each other. The assumption stands in for a real layer's defects and for reactions on top of it, so the groups' amounts can add up to more than a real face holds. One further run has a single group."}, "checks_against_measurements": ["This model missed our pass mark against published processes (70% of each outcome right, and temperatures within 50 K, better than guessing their median and 75% in order). So did an earlier version, whose cases guided its changes. It ran at its own doses, on flat faces, and is fitted to no case, but wasn't built blind to any. Growth counted, self-limited or not, at any temperature that the paper tried, unless one foreign solid stayed favoured. The figures are rev-vdW-DF2's. Its new cases are too few for a pass. Of 6 processes that grew the metal, it grew it in 3, but all of those are just old cases with one more dose. In 6 that grew an oxide or a nitride, it grew no metal, but nothing else either. For 7 precursors, its temperatures of decomposition were a mean 219 K from the published ones (42% of the absolute temperature; +162 K with its sign), or 120 K (23%; +40 K) if their carbon can become graphite, against 85 K for guessing their median. Many of the published ones are only upper bounds, and one is disputed. On the old cases, which are no test of the changes, it grew the metal in 19 of the 24 that did (RPBE in 4, and rev-vdW-DF2 in 2 if every adsorbate crowds every other), and wrongly in 3 of the 11 that didn't. It was off by 78 K (16%; +58 K) in 18 lowest reported temperatures of growth, against 47 K for guessing, and by 267 K (50%; +255 K) in 8 of decomposition, or 126 K (24%; +37 K) with graphite, against 86 K. Temperatures outside 50 to 650 °C count as those ends, and without graphite 9 of the 15 precursors didn't decompose below 650 °C. Most of the processes that grew the metal burn the ligands of Ru, Rh or Ir, and none confirms the model's growth from a chloride, or of a silicide or an aluminide.", "The model also missed our pass mark on published processes for Co, Cu, Ni, Pt, W and four nitrides, with no silicide or aluminide among them. They were listed beforehand, but the model was then changed after runs on closely related cycles, and a few weren't calculated. In rev-vdW-DF2 it grew the metal in 13 of 15 that did (7 if every adsorbate crowds every other, and 4 in RPBE), though two of those were only a Cu precursor's own decomposition. The count stayed at 13 until more of nitrogen's steps were added, which made it 14, but that came after these results had been seen, so the gain is no test. It grew the metal in just 2 of 12 more that had been set aside as poorer tests. It grew a conducting nitride in 2 of 10 that did, and only from 450 °C. Of 28 that gave an oxide, another nitride or nothing, it wrongly grew the conductor in 11 (4 with that crowding), and nothing in 14. With O₂ or O₃ as the only co-reactant, all 12 processes of Co, Cu, Ni and W really gave oxides, but it gave the metal in 7. It was off by a mean 122 K (23% of the absolute temperature; +89 K with its sign) in 11 lowest reported temperatures of growth, most of all on the nitrides, against 79 K for guessing their median. In 11 temperatures of decomposition, many only bounds and none on Cu or Ni, it was off by 264 K (51%; +264 K), or 135 K (26%; +84 K) with graphite, against 66 K. Those figures count as 650 °C the 2 that didn't grow below that, and the 7 that didn't decompose (1 with graphite).", "Against the tabulated enthalpies of 26 whole reactions of 12 precursors (halides, carbonyls and RuO₄), for each molecule of precursor, the mean absolute error was 1.57 eV (47% of the mean size) in rev-vdW-DF2, 1.59 (47%) in r²SCAN+rVV10, 1.94 (57%) in optB88-vdW and 1.76 (52%) in RPBE. Every one was too far uphill in every method, so the methods' spread doesn't show this error. VASP repeated three of them in all but RPBE, and was a further 0.05 to 0.36 eV uphill (2% to 13% of the error). In rev-vdW-DF2, 93 differences between them of over 0.3 eV (5.1 on average) were 15% off, and 95% had the right sign. So rev-vdW-DF2 missed our pass mark (0.5 eV and 15%). For 3 that burn two precursors' ligands, the mean absolute error was 5.53 eV (8.9% of the mean size) in rev-vdW-DF2, 4.46 (7.1%) in r²SCAN+rVV10, 5.67 (9.1%) in optB88-vdW and 4.88 (7.8%) in RPBE. So rev-vdW-DF2 missed our pass mark (the same).", "Against 15 barriers of small molecules on Ru, Rh, Ir and NiAl, derived from measurements (three are those of functionals that match molecular beams, one of them RPBE), the mean absolute error was 0.41 eV (46% of the mean size) in rev-vdW-DF2, 0.50 (55%) in r²SCAN+rVV10, 0.35 (39%) in optB88-vdW and 0.16 (18%) in RPBE. On average rev-vdW-DF2 put the 7 from the gas 0.56 eV (77%) too low, the 5 splittings on the surface 0.29 eV (31%) too low and the 3 recombinations 0.28 eV (22%) too high. In rev-vdW-DF2, 29 differences between them of over 0.2 eV (0.87 on average) were 58% off, and 86% had the right sign. So rev-vdW-DF2 missed our pass mark (0.2 eV and 25%, with differences under 50% off and 85% right in sign). RPBE met it. Trends between faces are barely tested. No measured case had a halogen, a precursor or a large ligand, or was on Mo or a silicide.", "Against 9 binding energies of H, O and small molecules on Ru, Rh and Ir, derived from measurements, the mean absolute error was 0.33 eV (29% of the mean size) in rev-vdW-DF2, 0.49 (43%) in r²SCAN+rVV10, 0.33 (29%) in optB88-vdW and 0.29 (25%) in RPBE. In rev-vdW-DF2, all of them were too strong. RPBE's error is mostly that of NH₃ and two alkanes, which it binds too weakly or not at all. In rev-vdW-DF2, 7 differences between them of over 0.2 eV (0.61 on average) were 25% off, and 100% had the right sign. So rev-vdW-DF2 missed our pass mark (0.2 eV and 25%, with differences under 50% off and 85% right in sign). Trends between faces are barely tested. No measured case had a halogen, a precursor or a large ligand, or was on Mo or a compound."], "this_network": {"fragments": 25, "steps": {"with a saddle": 29, "with no saddle on their lowest proposed path": 1, "with an estimated top": 3, "dropped, since a fragment of theirs falls apart by itself": 1}, "layers": 6}, "how_steps_are_given": "Each functional's list is the reaction energy and the barrier (electronic, in eV), and log10 of the rate constant per second at 200, 300 and 400 °C. All are for the bare face, and count from reactants that lie apart, so crowding changes them. A rate is the constant times each reactant's coverage, and a landing's is for one site at its dose's pressure. The bonds and the prefactor are rev-vdW-DF2's, and the prefactor goes with the electronic barrier at 300 °C. The lists of fastest steps rank only scissions, chosen transfers and desorption, and not additions or most other reverse steps, which may be faster.", "cycle": {"simulation": "rev-vdW-DF2's at 325 °C", "outcome": "self-limited growth", "its last cycle's balance for each Ti atom, to two figures, without traces but with side reactions, which an endless supply of gas can make huge": "TiI4(g) + 4 SiH4(g) → TiSi2(s) + 2 SiI2(g) + 8 H2(g)", "route": "One closed route along that cycle's net flows, for one unit of TiSi2. Others run beside it, so its net reaction needn't be the balance.", "net": {"reaction": "TiI4(g) + 4 SiH4(g) → TiSi2(s) + 2 SiI2(g) + 8 H2(g)", "electronic energy, and free energy at 200, 300 and 400 °C with each gas at 1 bar, in eV": {"rev-vdW-DF2": [2.23, -0.85, -1.43, -2.02], "r²SCAN+rVV10": [3.1, 0.02, -0.56, -1.15], "optB88-vdW": [2.8, -0.28, -0.85, -1.45], "RPBE": [2.75, -0.34, -0.91, -1.51]}, "agreement": "The functionals agree on the sign at 300 °C, where they differ by up to 0.87 eV, or 93% of its mean size.", "by_other_methods": {"about": "Enthalpy at 298 K, partly from measurement. The gases and the solid's free atoms are in each method, in Gaussians, with rev-vdW-DF2's vibrations. The atoms condense by their elements' measured enthalpies of sublimation (CRC Handbook, 2000), and a compound forms from its elements in rev-vdW-DF2. It has no spin–orbit coupling, whose lowering of a heavy atom would put deposition further downhill. No rate or simulation uses it. Against the tabulated enthalpies of 12 reductions of gaseous halides and oxides by H₂, the mean absolute error was 0.46 eV (20% of the mean size) in ωB97M-V, 0.55 (23%) in ωB97M(2) and 0.35 (15%) in CCSD(T). So ωB97M-V missed our pass mark (0.5 eV and 15%). On the 26 reactions by which the slabs' methods were checked, the mean absolute error was 0.72 eV (21% of the mean size) in ωB97M-V, 0.85 (25%) in ωB97M(2) and 0.32 (9.4%) in CCSD(T). On the 3 that burn ligands, the mean absolute error was 1.68 eV (2.7% of the mean size) in ωB97M-V, 1.68 (2.7%) in ωB97M(2) and 0.32 (2.1%) in CCSD(T) (on the 1 that gave a value). No scored case had Rh or Ir.", "enthalpy_at_25_°C_eV": {"CCSD(T)": 2.06, "ωB97M-V": 1.37, "ωB97M(2)": 2.41}}}, "doses": [{"dose": "TiI4", "sum": "TiI4(g) + 4 Si* → TiSi2(s) + 2 SiI2(g)", "steps": [{"step": "TiI4(g) → TiI4*", "rev-vdW-DF2": [-2.01, 0.0, 3.5, 3.5, 3.5], "r²SCAN+rVV10": [-2.07, 0.0, 3.5, 3.5, 3.5], "optB88-vdW": [-1.94, 0.0, 3.5, 3.5, 3.5], "RPBE": [-0.15, 0.0, -0.7, -0.7, -0.7]}, {"step": "TiI4* → TiI3* + I*, with no saddle by assumption", "note": "Many starts of TiI4* fell apart as they relaxed on the learned potential PET-MAD, so the simulation lets it split and rejoin with no saddle, beside any path that has one. DFT didn't test that.", "reaction_energy_eV": {"rev-vdW-DF2": -0.66, "r²SCAN+rVV10": -0.62, "optB88-vdW": -0.51, "RPBE": -0.58}}, {"step": "TiI3* → TiI2* + I*", "rev-vdW-DF2": [-0.39, 0.24, 9.9, 10.4, 10.7], "r²SCAN+rVV10": [-0.5, 0.29, 9.4, 10.0, 10.3], "optB88-vdW": [-0.39, 0.24, 10.0, 10.4, 10.7], "RPBE": [-0.57, 0.18, 10.6, 10.9, 11.1], "bonds_at_the_saddle": "Ti–I 3.08 Å", "log10_prefactor": 12.5}, {"step": "TiI2* → TiI* + I*", "rev-vdW-DF2": [-0.17, 0.41, 8.0, 8.7, 9.3], "r²SCAN+rVV10": [-0.29, 0.45, 7.6, 8.4, 9.0], "optB88-vdW": [-0.18, 0.41, 8.0, 8.8, 9.3], "RPBE": [-0.21, 0.45, 7.5, 8.4, 9.0], "bonds_at_the_saddle": "Ti–I 2.97 Å", "log10_prefactor": 12.4}, {"step": "TiI* → Ti* + I*", "rev-vdW-DF2": [0.5, 0.76, 4.2, 5.6, 6.6], "r²SCAN+rVV10": [0.49, 0.85, 3.2, 4.8, 5.9], "optB88-vdW": [0.58, 0.79, 3.8, 5.3, 6.3], "RPBE": [0.71, 1.06, 1.0, 2.9, 4.3], "bonds_at_the_saddle": "Ti–I 3.01 Å", "log10_prefactor": 12.3}, {"step": "Si* + I* → SiI*", "times": "2", "rev-vdW-DF2": [0.3, 0.7, 4.7, 6.0, 7.0], "r²SCAN+rVV10": [0.35, 0.83, 3.4, 5.0, 6.0], "optB88-vdW": [0.33, 0.76, 4.1, 5.5, 6.5], "RPBE": [0.04, 0.52, 6.7, 7.7, 8.4], "bonds_at_the_saddle": "Si–I 3.19 Å", "log10_prefactor": 12.2}, {"step": "SiI* + I* → SiI2*", "times": "2", "rev-vdW-DF2": [0.86, 0.86, 3.2, 4.8, 6.0], "r²SCAN+rVV10": [1.04, 1.04, 1.3, 3.2, 4.6], "optB88-vdW": [0.79, 0.79, 4.0, 5.5, 6.5], "RPBE": [0.97, 0.98, 2.0, 3.8, 5.1], "bonds_at_the_saddle": "Si–I 3.16 Å", "log10_prefactor": 12.4}, {"step": "SiI2* → SiI2(g)", "times": "2", "rev-vdW-DF2": [2.36, 2.36, -7.1, -2.9, 0.0], "r²SCAN+rVV10": [2.58, 2.58, -9.4, -4.8, -1.6], "optB88-vdW": [2.27, 2.27, -6.1, -2.1, 0.7], "RPBE": [1.3, 1.3, 4.2, 6.5, 8.0], "log10_prefactor": 17.9}, {"step": "Ti* → Ti(s)", "reaction_energy_eV": {"rev-vdW-DF2": 0.47, "r²SCAN+rVV10": 0.6, "optB88-vdW": 0.43, "RPBE": 0.49}}, {"step": "1/2 Ti(s) + Si* → 1/2 TiSi2(s)", "times": "2", "reaction_energy_eV": {"rev-vdW-DF2": -0.81, "r²SCAN+rVV10": -0.82, "optB88-vdW": -0.71, "RPBE": -0.78}}]}, {"dose": "SiH4", "sum": "4 SiH4(g) → 8 H2(g) + 4 Si*", "steps": [{"step": "SiH4(g) → SiH4*", "times": "4", "rev-vdW-DF2": [-0.22, 0.0, 5.0, 4.8, 4.7], "r²SCAN+rVV10": [-0.21, 0.0, 4.9, 4.8, 4.7], "optB88-vdW": [-0.21, 0.0, 4.9, 4.7, 4.6], "RPBE": [0.32, 0.32, -0.7, 0.1, 0.7]}, {"step": "SiH4* → SiH3* + H*", "times": "4", "rev-vdW-DF2": [-1.15, 0.08, 12.1, 12.1, 12.1], "r²SCAN+rVV10": [-1.35, 0.06, 12.3, 12.3, 12.3], "optB88-vdW": [-1.08, 0.15, 11.4, 11.5, 11.6], "RPBE": [-1.04, 0.13, 11.5, 11.7, 11.8], "bonds_at_the_saddle": "Si–H 1.80 Å", "log10_prefactor": 12.8}, {"step": "SiH3* → SiH2* + H*", "times": "4", "rev-vdW-DF2": [-0.03, 0.55, 7.9, 8.8, 9.4], "r²SCAN+rVV10": [-0.17, 0.63, 7.0, 8.1, 8.9], "optB88-vdW": [0.05, 0.58, 7.6, 8.6, 9.2], "RPBE": [0.04, 0.59, 7.4, 8.4, 9.1], "bonds_at_the_saddle": "Si–H 2.31 Å", "log10_prefactor": 13.6}, {"step": "SiH2* → SiH* + H*", "times": "4", "rev-vdW-DF2": [-0.49, 0.2, 11.7, 12.0, 12.3], "r²SCAN+rVV10": [-0.51, 0.33, 10.4, 10.9, 11.3], "optB88-vdW": [-0.42, 0.29, 10.8, 11.3, 11.6], "RPBE": [-0.53, 0.17, 12.0, 12.3, 12.5], "bonds_at_the_saddle": "Si–H 2.15 Å", "log10_prefactor": 13.8}, {"step": "SiH* → Si* + H*", "times": "4", "rev-vdW-DF2": [0.02, 0.42, 8.8, 9.5, 10.0], "r²SCAN+rVV10": [-0.03, 0.46, 8.4, 9.2, 9.7], "optB88-vdW": [-0.03, 0.39, 9.2, 9.8, 10.2], "RPBE": [0.08, 0.49, 8.1, 8.9, 9.5], "bonds_at_the_saddle": "Si–H 2.14 Å", "log10_prefactor": 13.2}, {"step": "2 H* → H2*", "times": "8", "note": "Its top is the highest of several saddles.", "rev-vdW-DF2": [0.77, 0.95, 3.6, 5.5, 6.8], "r²SCAN+rVV10": [0.99, 1.16, 1.5, 3.7, 5.3], "optB88-vdW": [0.72, 0.92, 4.0, 5.9, 7.1], "RPBE": [0.57, 0.84, 4.9, 6.5, 7.7], "bonds_at_the_saddle": "H–H 0.77 Å", "log10_prefactor": 13.9}, {"step": "H2* → H2(g)", "times": "8", "rev-vdW-DF2": [0.05, 0.05, 11.1, 11.0, 11.0], "r²SCAN+rVV10": [0.04, 0.04, 11.2, 11.1, 11.0], "optB88-vdW": [0.06, 0.06, 11.0, 10.9, 10.9], "RPBE": [-0.01, 0.0, 11.7, 11.5, 11.4], "log10_prefactor": 11.5}]}]}, "competing_reactions": {"fastest_steps_of_each_reactant_and_ligand": {"TiI4*": [{"step": "TiI4* → TiI3* + I*", "rev-vdW-DF2": [-0.66, 0.03, 12.6, 12.7, 12.7], "r²SCAN+rVV10": [-0.62, 0.08, 12.0, 12.2, 12.3], "optB88-vdW": [-0.51, 0.13, 11.6, 11.8, 12.0], "RPBE": [-0.58, 0.06, 12.3, 12.4, 12.5], "bonds_at_the_saddle": "Ti–I 3.59 Å", "log10_prefactor": 12.9}, {"step": "TiI4* + Si* → TiI3* + SiI*", "rev-vdW-DF2": [-0.37, 0.41, 8.0, 8.7, 9.3], "r²SCAN+rVV10": [-0.27, 0.42, 7.9, 8.7, 9.3], "optB88-vdW": [-0.18, 0.37, 8.5, 9.2, 9.6], "RPBE": [-0.54, 0.13, 11.0, 11.2, 11.4], "bonds_at_the_saddle": "Ti–I 3.54 Å, I–Si 2.56 Å", "log10_prefactor": 12.4}, {"step": "TiI4* → TiI4(g)", "rev-vdW-DF2": [2.01, 2.01, -2.5, 1.0, 3.4], "r²SCAN+rVV10": [2.07, 2.07, -3.2, 0.4, 3.0], "optB88-vdW": [1.94, 1.94, -1.8, 1.6, 4.0], "RPBE": [0.15, 0.15, 13.0, 13.1, 13.1], "log10_prefactor": 18.6}], "SiH4*": [{"step": "SiH4* → SiH4(g)", "rev-vdW-DF2": [0.22, 0.22, 13.0, 13.1, 13.1], "r²SCAN+rVV10": [0.21, 0.21, 13.0, 13.1, 13.1], "optB88-vdW": [0.21, 0.21, 13.0, 13.1, 13.1], "RPBE": [-0.32, 0.0, 13.0, 13.1, 13.1], "log10_prefactor": 15.0}, {"step": "SiH4* → SiH3* + H*", "values": "as above"}, {"step": "SiH4* + I* → SiH3* + HI*", "note": "Its top is the highest of several saddles.", "rev-vdW-DF2": [0.69, 0.79, 4.7, 6.0, 6.9], "r²SCAN+rVV10": [0.71, 0.8, 4.6, 5.9, 6.8], "optB88-vdW": [0.69, 0.85, 4.0, 5.4, 6.4], "RPBE": [0.49, 0.71, 5.5, 6.6, 7.4], "bonds_at_the_saddle": "Si–H 2.10 Å, H–I 1.88 Å", "log10_prefactor": 12.9}]}, "the_precursor_alone": {"about": "One dose and purge of the precursor on the clean face at 400 °C, in rev-vdW-DF2's simulation.", "gases_given_off_less_taken_up_per_nm2": {"TiI4(g)": -0.99, "TiI3(g)": 0.54, "SiI2(g)": 0.014, "I2(g)": 0.013, "I(g)": 0.0056}, "left_on_each_nm2": {"Si*": 3.8, "I*": 2.2}, "one_of_its_routes": "TiI4(g) → TiI3(g) + I*", "steps": [{"step": "TiI4(g) → TiI4*", "values": "as above"}, {"step": "TiI4* → TiI3* + I*, with no saddle by assumption", "values": "as above"}, {"step": "TiI3* → TiI3(g)", "rev-vdW-DF2": [3.08, 3.08, -13.6, -8.1, -4.3], "r²SCAN+rVV10": [2.84, 2.84, -11.2, -6.1, -2.5], "optB88-vdW": [2.88, 2.88, -11.5, -6.4, -2.8], "RPBE": [1.33, 1.33, 4.9, 7.2, 8.8], "log10_prefactor": 18.9}]}, "by_thermodynamics": {"about": "Each reactant's most favourable overall reaction by itself or with the film, whatever its rate, among the calculated solids and this network's gases, by rev-vdW-DF2's free energy at 300 °C.", "TiI4": "none", "SiH4": {"reaction": "SiH4(g) → Si(s) + 2 H2(g)", "electronic energy, and free energy at 200, 300 and 400 °C with each gas at 1 bar, in eV": {"rev-vdW-DF2": [-0.24, -0.74, -0.84, -0.94], "r²SCAN+rVV10": [-0.18, -0.69, -0.78, -0.88], "optB88-vdW": [-0.2, -0.7, -0.8, -0.9], "RPBE": [0.0, -0.51, -0.6, -0.7]}, "agreement": "The functionals agree on the sign at 300 °C, where they differ by up to 0.24 eV, or 32% of its mean size."}}, "decomposition_in_the_gas": {"method": "Single points in Gaussian bases in our DFT code, on PBE0-D3(BJ) structures, for the single steps that a search with the learned potential OrbMol-v2 found likeliest. Saddles have transition-state theory's rates, and bonds that break without one a ceiling, from rejoining at every collision. The rates are for 10 Pa of the vapour in 100 Pa of N2, and are forward ones alone, so less is lost where the products rejoin. Surfaces, chains and routes of several steps aren't counted, and can be far faster. Against 5 measured rates of silanes' and aluminium alkyls' eliminations at high pressure, the rates were off by a mean factor of 18.1 in ωB97M-V, 19.8 in PBE0-D3(BJ) and 86.0 in r²SCAN-D4. As free-energy barriers, in ωB97M-V, 8 differences between them of over 0.2 eV (0.68 on average) were 29% off, and 100% had the right sign. So ωB97M-V missed our pass mark (tenfold, with differences under 50% off and 85% right in sign). No transition metal's rate was checked, nor the slowing at low pressure. These rates aren't in the simulation.", "TiI4": {"fastest_at_400_°C": "TiI4 → TiI3 + I", "doubts": ["Some of these results are doubtful; see the notes after them."], "log10 of a ceiling on the calculated channels' forward rate per second at 200, 300 and 400 °C": {"ωB97M-V": [-5.8, -2.7, -0.6], "PBE0-D3(BJ)": [-9.5, -5.7, -3.1], "r²SCAN-D4": [-12.3, -7.9, -4.9], "ωB97M(2)": [-12.8, -8.3, -5.2], "CCSD(T)": [-11.4, -7.2, -4.3]}, "notes_on_the_results": {"doubts": ["ωB97M-V's energy of TiI4 → TiI3 + I is 59 kJ/mol below CCSD(T)'s 280 (both electronic), so the main value is unsure."]}}, "SiH4": {"fastest_at_400_°C": "SiH4 → SiH2 + H2", "doubts": ["This molecule is one of the check's. At 837 °C and high pressure, ωB97M-V's rate for single molecules is 7.4 times too slow."], "log10 of the calculated channels' forward rate per second at 200, 300 and 400 °C": {"ωB97M-V": [-13.9, -9.4, -6.3], "PBE0-D3(BJ)": [-14.8, -10.2, -6.9], "r²SCAN-D4": [-15.2, -10.5, -7.2], "ωB97M(2)": [-14.9, -10.2, -7.0], "CCSD(T)": [-14.4, -9.8, -6.7]}}}}, "simulated_growth": {"about": "Simulated every 25 °C. Growth is the metal's atoms a nm² in the last cycle, and counts from 0.15. It's unlimited, as in chemical vapour deposition, if it's over 30 or if a dose of the precursor by itself still deposits over a quarter as much after 200 to 1,900 s of it, on the shared steps, which lack any traps or routes that this cycle's add. That deposit may then still be changing, by tenfold or more. What one reactant deposits otherwise is named at about that share, and etching is a net loss of the metal. Such rates assume an endless supply of gas. Self-limited growth needn't be saturated, since the cycle may clear the residues that stop a reactant by itself. A window is where growth is self-limited, the metal's share of the deposit is within 9 at.% of the film's, the precursor doesn't go on depositing with its residues, and no foreign solid is named. One is named only if it's favoured at the end of every dose (in unlimited growth, of the precursor's), among the elements and the incomplete set of compounds, nearly all binary, that were calculated. The face also has to hold over one atom a nm² of each of its foreign elements, even if only in whole ligands, so a solid may be favoured within a window too. Of several, the one that gains most for each of its atoms is named, though another may be more stable. All four functionals put every checked deposition from a halide, a carbonyl or RuO4 too far uphill, by about half of its enthalpy's mean size, so a lack of growth, or etching, may be false even where they agree.", "rev-vdW-DF2": {"°C": [100, 150, 200, 250, 300, 350, 400], "Ti in a cycle": [0, 0, 0.048, 0.41, 1.2, 1.2, 1.8], "Si in a cycle": [0, 0, 0.095, 0.82, 2.5, 2.4, 3.6], "Ti from the precursor alone": [0.014, 0, 0, 0, 0, -0.016, "etches all within reach"], "at_200_°C_where_the_cycles_give_no_growth": {"left_on_each_nm2": {"Si*": 12, "I*": 6.3, "SiI*": 1.0}, "most_limiting_step": "SiH4* → SiH3* + H*, in the dose and purge of SiH4. Its barrier on the bare face is 0.08 eV. Made ten times faster both ways, it raises the growth a few cycles later from 0.048 to 0.11, the most of 6 tried that pile up no residue. Over the last 20 of 200 more cycles the mean growth is 0.11 with that haste, and 0.048 without."}}, "r²SCAN+rVV10": {"°C": [100, 150, 200, 250, 300, 350, 400], "Ti in a cycle": [0, 0, 0, 0.033, 0.22, 0.96, 0.81], "Si in a cycle": [0.0051, 0, 0, 0.066, 0.44, 1.9, 1.6], "Ti from the precursor alone": [0, 0, 0, -0.015, -0.013, "etches all within reach", "etches all within reach"], "at_275_°C_where_the_cycles_give_no_growth": {"left_on_each_nm2": {"Si*": 13, "I*": 6.0, "SiI*": 0.78}, "most_limiting_step": "SiI2* → SiI2(g), in the dose and purge of SiH4. Its barrier on the bare face is 2.58 eV. Made ten times faster both ways, it raises the growth a few cycles later from 0.096 to 0.2, the most of 8 tried that pile up no residue. Over the last 20 of 200 more cycles the mean growth is 0.2 with that haste, and 0.096 without."}}, "optB88-vdW": {"°C": [100, 150, 200, 250, 300, 350, 400], "Ti in a cycle": [0, 0, 0.046, 0.41, 0.66, 0.95, 1.8], "Si in a cycle": [0, 0, 0.093, 0.81, 1.3, 1.9, 3.6], "Ti from the precursor alone": [0.0084, 0, 0, 0, 0, -0.026, "etches all within reach"], "at_200_°C_where_the_cycles_give_no_growth": {"left_on_each_nm2": {"Si*": 12, "I*": 6.3, "SiI*": 0.97}, "most_limiting_step": "SiI2* → SiI2(g), in the dose and purge of SiH4. Its barrier on the bare face is 2.27 eV. Made ten times faster both ways, it raises the growth a few cycles later from 0.046 to 0.12, the most of 6 tried that pile up no residue. Over the last 20 of 200 more cycles the mean growth is 0.11 with that haste, and 0.046 without."}}, "RPBE": {"outcomes": {"50 to 400 °C": "no growth of TiSi2", "425 to 450 °C": "etching", "475 to 525 °C": "no growth of TiSi2", "550 °C": "self-limited growth, off the film's composition", "575 °C": "self-limited growth", "600 to 625 °C": "self-limited growth; a dose converts or removes nearly all of the main solid within reach, so the amounts may depend on that assumed depth", "650 °C": "self-limited growth"}, "°C": [100, 150, 200, 250, 300, 350, 400], "Ti in a cycle": [0, 0, -0.013, -0.014, -0.028, -0.069, -0.11], "Si in a cycle": [0, 0, 0, -0.028, -0.056, -0.14, -0.22], "Ti from the precursor alone": [0, 0, -0.011, -0.014, -0.026, "etches all within reach", "etches all within reach"], "still_changing_in_the_last_cycle": "225 °C", "at_400_°C_where_the_cycles_give_no_growth": {"left_on_each_nm2": {"Si*": 3.8, "I*": 0.068}}}}, "one_simulated_cycle": {"about": "Cycle 4 of rev-vdW-DF2's simulation at 325 °C, on each nm². Only the largest amounts are given.", "doses": [{"dose": "TiI4", "gases_given_off_less_taken_up": {"SiI2(g)": 1.7, "TiI4(g)": -1.2, "I2(g)": 0.014, "TiI3(g)": 0.0068}, "left_after_its_purge": {"Si*": 9.7, "I*": 5.1, "SiI*": 0.92}, "change_in_solids": {"TiSi2(s)": 1.2}}, {"dose": "SiH4", "gases_given_off_less_taken_up": {"H2(g)": 9.7, "SiH4(g)": -4.8, "SiI2(g)": 0.7}, "left_after_its_purge": {"Si*": 15, "I*": 4.5}, "change_in_solids": {}}]}, "simulated_window_up_to_400_°C": {"rev-vdW-DF2": "225 to 400 °C", "r²SCAN+rVV10": "300 to 400 °C", "optB88-vdW": "225 to 400 °C", "RPBE": "none", "agreement": "The functionals disagree on whether there is one.", "rev-vdW-DF2, if every adsorbate crowds every other": "300 to 400 °C", "rev-vdW-DF2, if a metal atom can join or leave the film with one halogen, as at a kink": "225 to 400 °C"}}